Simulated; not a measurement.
{"material": "amorphous SiO₂/largely crystalline HfO₂ with an oxide layer of 50% B and 50% Mo", "family": "dipole layers between amorphous silica and largely crystalline hafnia", "design": {"dopant": "Mo", "codopant": "B", "share": 50}, "added_cations_1e14_per_cm2": {"B": 3.63, "Mo": 3.63}, "method": "Learned potentials made this structure. NEP89 quenched the two films, and PET-MAD relaxed them, and then, with every mass set to 25 u, melted the middle of the stack at 5000 K, held it at 3200 K for 4.5 ps, cooled it to 1400 K in 9 ps and then to 100 K, and relaxed it. r²SCAN at 500 eV (PAW, Γ point, dipole correction) then relaxed it for up to 12 steps, towards 0.12 eV/Å. Atoms tagged 0 stayed where the potentials put them, and those tagged 2 moved as one body. The undoped stacks' and crystalline oxides' values were calculated beforehand in the DFT code, with the same PAW files. A threshold shift is the vacuum step of a blank, which is the same stack with a layer of HfO₂, less this stack's.", "check_against_measurements": "This method missed its check: for six elements, differences between mean shifts were 0.32 V off, where 0.25 was allowed and predicting no change gives 0.44. That supports a large change's direction, and not its size. The other quantities are unchecked. No measured shift was compared for B. No measured shift was compared for Mo.", "limits": "There is no silicon channel, gate metal or fixed charge, and the layer was put at the interface by hand. The potentials have no explicit long-range electrostatics. PET-MAD's energies favour large dipoles more than r²SCAN's do, so it probably exaggerates differences between layers. The slab's free faces can set its gap. The melt's height is fixed by an assumed volume for each oxide, which the added thickness mostly repeats.", "note": "This is one small glass. Its step scatters from glass to glass by 0.6 to 1.2 V, depending on the layer, so only the mean of many is a prediction. A state's shares are as the DFT code divides it among the atoms, and another division would give other shares.", "zero_of_the_shifts": "The blank only adds HfO₂ to HfO₂, which should shift nothing, yet its vacuum step lies 0.26 ± 0.05 V from that of the stack with no layer, for an unknown cause. So the zero of these shifts is unsure by about that much, and those from the blank were mostly more negative than the measured ones. This layer's mean shift is negative from the blank and positive from the stack with no layer, so the calculation doesn't show which way it moves a threshold.", "threshold_shift_of_all_cells_V": {"mean": -0.224, "standard_error": 0.072, "cells": 122, "mean_from_the_stack_with_no_layer": 0.048}, "r2SCAN": {"vacuum_step_hafnia_less_silica_eV": -1.506, "slab_gap_eV": 2.123, "highest_filled_state_shares": {"O": 0.95, "Si": 0.0, "Hf": 0.04, "B": 0.0, "Mo": 0.0}, "lowest_empty_state_shares": {"O": 0.36, "Si": 0.0, "Hf": 0.05, "B": 0.0, "Mo": 0.59}, "threshold_shift_V": -0.139, "largest_force_left_eV_per_angstrom": 0.09, "dopants": {"B": {"effective_coordination_number": 2.99, "oxygen_bond_angstrom": 1.373, "share_of_its_oxygens_on_Si": 0.2, "share_of_its_oxygens_on_Hf": 0.4}, "Mo": {"effective_coordination_number": 4.14, "oxygen_bond_angstrom": 1.815, "share_of_its_oxygens_on_Si": 0.0, "share_of_its_oxygens_on_Hf": 0.67}}, "Si_O_Si_bridges": 47, "oxygens_on_one_Si": 2, "O_O_bonds": 0}, "structure_from_the_learned_potentials": {"cell_angstrom": [10.5, 10.5, 30.0], "elements": "O Si Si O O Si Si O O Si O O Si O O O O O Si O O O O O O O O O Si O O Si O O O Si Si O O O Si O O O Si O O Si O O Si Si Si O Si O O O O Si O O Si Si Si O Si Si O O O O O O Hf O Hf Hf O O O O Hf Hf O Hf O O O O O O Hf Hf O O Hf Hf O O Hf O O Hf Hf O O O O Hf Hf O O Hf O O Hf O O O O O Hf O O Hf O Hf O Hf O O O O Hf O O O Hf O O O O Hf B O Mo O O Mo O Mo O O O B O O O O O O Mo O B O O O O B", "tags": "01110100000101101000111101010101000000001111011110100011100101011101100111221122212122111222121122112212222111121121112212121211122222121122112111111111111111111111111111", "positions_angstrom": [[0.079, 10.281, 7.821], [8.038, 3.313, 11.89], [7.061, 5.707, 10.689], [0.738, 3.668, 9.956], [1.404, 2.57, 7.617], [6.578, 3.202, 9.261], [5.028, 10.358, 7.185], [2.867, 2.865, 5.507], [10.083, 4.404, 7.84], [9.795, 4.608, 6.229], [2.537, 8.238, 8.589], [7.574, 2.672, 10.45], [1.362, 2.436, 5.995], [8.887, 8.425, 11.799], [4.756, 2.407, 12.464], [9.0, 10.304, 5.662], [7.517, 7.098, 10.045], [5.268, 10.115, 8.764], [1.043, 3.939, 8.417], [8.203, 4.44, 5.878], [8.613, 9.204, 9.286], [5.765, 6.094, 11.622], [1.091, 2.055, 12.009], [0.604, 8.886, 10.315], [4.459, 1.349, 6.881], [0.037, 10.263, 12.449], [0.972, 0.906, 5.605], [4.512, 8.173, 10.441], [0.024, 10.211, 6.183], [1.476, 4.744, 12.182], [4.045, 9.175, 6.652], [4.333, 1.981, 10.956], [6.815, 3.069, 7.661], [0.403, 8.743, 5.662], [2.076, 5.134, 8.022], [9.358, 0.05, 8.873], [3.682, 5.298, 8.244], [0.218, 3.483, 5.468], [10.279, 6.094, 5.779], [7.656, 1.917, 5.542], [4.377, 6.648, 10.977], [0.737, 7.496, 12.559], [8.254, 4.902, 11.45], [4.217, 0.346, 10.961], [0.621, 7.326, 6.402], [3.944, 5.591, 9.813], [2.038, 1.89, 15.614], [5.118, 9.664, 10.3], [6.607, 9.519, 10.96], [2.228, 7.192, 6.191], [10.474, 8.755, 11.831], [4.264, 2.882, 6.353], [7.805, 0.562, 6.407], [8.265, 0.832, 7.952], [10.244, 1.199, 11.722], [5.256, 2.386, 9.702], [6.52, 4.805, 9.463], [6.435, 10.212, 6.403], [4.238, 3.925, 7.61], [1.627, 6.331, 11.809], [4.31, 6.599, 7.49], [1.261, 6.465, 10.226], [3.308, 7.849, 7.2], [1.614, 3.389, 11.275], [1.134, 7.767, 9.259], [9.863, 0.901, 10.16], [7.058, 3.302, 6.09], [7.866, 8.578, 10.556], [3.184, 6.688, 12.058], [5.545, 3.432, 5.473], [0.199, 7.421, 7.987], [9.133, 2.209, 12.351], [9.722, 7.221, 20.859], [5.178, 3.896, 17.869], [4.258, 3.723, 23.006], [0.376, 3.726, 24.48], [0.664, 8.948, 20.412], [3.315, 7.354, 19.246], [5.673, 5.478, 22.523], [3.144, 5.473, 22.718], [2.818, 0.222, 24.528], [1.724, 0.222, 20.578], [6.921, 1.972, 24.106], [0.76, 5.426, 20.332], [8.395, 5.474, 22.718], [6.922, 8.972, 24.106], [3.72, 0.863, 13.908], [9.718, 0.219, 20.92], [6.926, 10.438, 20.637], [8.067, 7.222, 24.53], [5.627, 3.726, 24.478], [5.67, 1.976, 22.521], [0.731, 1.991, 20.357], [1.673, 8.971, 24.108], [4.912, 1.547, 18.676], [7.859, 5.438, 18.763], [1.672, 5.472, 24.109], [4.259, 7.224, 23.007], [4.52, 7.454, 20.839], [9.73, 3.831, 20.768], [1.672, 1.972, 24.106], [0.376, 0.226, 24.479], [7.445, 2.327, 19.643], [9.509, 3.723, 23.006], [9.508, 7.225, 23.006], [0.376, 7.228, 24.482], [0.422, 1.977, 22.523], [4.769, 8.958, 18.977], [4.419, 0.247, 20.871], [8.703, 7.288, 19.121], [3.458, 3.583, 19.1], [3.145, 8.972, 22.718], [3.992, 6.254, 14.619], [3.261, 0.144, 19.155], [8.068, 0.222, 24.529], [9.846, 1.723, 18.848], [6.531, 5.296, 17.02], [1.864, 3.741, 20.598], [2.817, 7.22, 24.531], [3.144, 1.975, 22.717], [7.329, 8.841, 18.838], [8.394, 8.974, 22.718], [8.871, 3.603, 18.892], [2.818, 3.722, 24.532], [2.66, 5.448, 18.819], [9.508, 0.224, 23.005], [5.081, 6.782, 17.225], [5.802, 1.787, 20.551], [2.165, 8.934, 18.938], [4.257, 0.224, 23.005], [5.626, 0.228, 24.479], [0.423, 5.478, 22.524], [8.394, 1.974, 22.716], [5.626, 7.226, 24.482], [1.055, 5.496, 17.077], [0.422, 8.976, 22.522], [9.801, 9.134, 18.902], [2.318, 1.957, 18.883], [6.923, 5.472, 24.108], [5.673, 8.976, 22.523], [1.847, 7.161, 20.657], [7.064, 7.376, 20.688], [8.068, 3.722, 24.53], [8.507, 0.168, 19.255], [8.923, 5.824, 15.434], [1.444, 9.75, 15.061], [6.028, 8.742, 20.379], [3.042, 2.925, 10.693], [3.466, 3.225, 14.292], [6.225, 2.122, 17.325], [8.482, 5.082, 14.357], [3.912, 7.35, 15.872], [2.369, 7.157, 16.798], [2.315, 4.165, 16.198], [4.573, 3.429, 20.716], [7.264, 4.432, 14.239], [8.068, 6.442, 16.318], [4.084, 8.972, 15.184], [7.632, 3.39, 17.142], [7.106, 3.521, 13.216], [3.299, 0.032, 17.094], [0.246, 4.17, 18.386], [2.783, 0.197, 15.4], [0.075, 6.589, 18.6], [4.01, 2.177, 13.582], [5.508, 1.828, 15.842], [10.263, 5.811, 15.686], [7.333, 0.744, 17.547], [6.302, 4.652, 15.177], [2.61, 3.145, 15.37]]}, "structure_after_r2SCAN": {"cell_angstrom": [10.5, 10.5, 30.0], "elements": "O Si Si O O Si Si O O Si O O Si O O O O O Si O O O O O O O O O Si O O Si O O O Si Si O O O Si O O O Si O O Si O O Si Si Si O Si O O O O Si O O Si Si Si O Si Si O O O O O O Hf O Hf Hf O O O O Hf Hf O Hf O O O O O O Hf Hf O O Hf Hf O O Hf O O Hf Hf O O O O Hf Hf O O Hf O O Hf O O O O O Hf O O Hf O Hf O Hf O O O O Hf O O O Hf O O O O Hf B O Mo O O Mo O Mo O O O B O O O O O O Mo O B O O O O B", "tags": "01110100000101101000111101010101000000001111011110100011100101011101100111221122212122111222121122112212222111121121112212121211122222121122112111111111111111111111111111", "positions_angstrom": [[0.079, 10.281, 7.821], [8.165, 3.3, 11.771], [7.054, 5.703, 10.703], [0.893, 3.612, 9.964], [1.404, 2.57, 7.617], [6.613, 3.179, 9.262], [5.028, 10.358, 7.185], [2.867, 2.865, 5.507], [10.083, 4.404, 7.84], [9.795, 4.608, 6.229], [2.537, 8.238, 8.589], [7.744, 2.675, 10.326], [1.362, 2.436, 5.995], [8.86, 8.446, 11.8], [4.902, 1.902, 12.582], [9.0, 10.304, 5.662], [7.484, 7.103, 10.059], [5.268, 10.115, 8.764], [1.043, 3.939, 8.417], [8.203, 4.44, 5.878], [8.586, 9.223, 9.304], [5.757, 6.065, 11.643], [1.235, 1.964, 11.954], [0.585, 8.852, 10.312], [4.459, 1.349, 6.881], [0.061, 10.237, 12.446], [0.972, 0.906, 5.605], [4.492, 8.124, 10.434], [0.024, 10.211, 6.183], [1.458, 4.718, 12.204], [4.045, 9.175, 6.652], [4.397, 1.872, 11.04], [6.815, 3.069, 7.661], [0.403, 8.743, 5.662], [2.076, 5.134, 8.022], [9.358, 0.05, 8.873], [3.682, 5.298, 8.244], [0.218, 3.483, 5.468], [10.279, 6.094, 5.779], [7.656, 1.917, 5.542], [4.365, 6.609, 10.993], [0.692, 7.447, 12.538], [8.287, 4.92, 11.431], [4.08, 0.274, 10.859], [0.621, 7.326, 6.402], [3.937, 5.569, 9.817], [2.38, 0.827, 15.739], [5.068, 9.621, 10.277], [6.553, 9.513, 10.966], [2.228, 7.192, 6.191], [10.456, 8.729, 11.826], [4.264, 2.882, 6.353], [7.805, 0.562, 6.407], [8.265, 0.832, 7.952], [10.351, 1.171, 11.686], [5.358, 2.322, 9.822], [6.508, 4.775, 9.498], [6.435, 10.212, 6.403], [4.238, 3.925, 7.61], [1.616, 6.3, 11.809], [4.31, 6.599, 7.49], [1.29, 6.444, 10.22], [3.308, 7.849, 7.2], [1.725, 3.366, 11.322], [1.141, 7.748, 9.258], [9.924, 0.878, 10.144], [7.058, 3.302, 6.09], [7.828, 8.589, 10.563], [3.176, 6.649, 12.09], [5.545, 3.432, 5.473], [0.199, 7.421, 7.987], [9.301, 2.264, 12.274], [9.914, 6.097, 20.758], [5.441, 2.872, 17.906], [4.462, 2.604, 22.94], [0.58, 2.607, 24.415], [0.838, 7.844, 20.347], [3.487, 6.292, 19.245], [5.877, 4.359, 22.458], [3.347, 4.354, 22.652], [3.021, -0.897, 24.463], [1.928, -0.884, 20.533], [7.125, 0.853, 24.041], [0.96, 4.355, 20.31], [8.599, 4.354, 22.653], [7.126, 7.852, 24.041], [3.999, 0.089, 13.877], [9.909, -0.909, 20.849], [7.125, 9.34, 20.575], [8.271, 6.102, 24.464], [5.83, 2.607, 24.413], [5.874, 0.857, 22.455], [0.947, 0.878, 20.307], [1.876, 7.851, 24.042], [5.115, 0.468, 18.582], [8.064, 4.312, 18.874], [1.876, 4.353, 24.043], [4.463, 6.104, 22.942], [4.743, 6.368, 20.792], [9.938, 2.696, 20.734], [1.876, 0.853, 24.041], [0.58, -0.893, 24.414], [7.608, 1.212, 19.534], [9.713, 2.604, 22.941], [9.712, 6.105, 22.941], [0.579, 6.108, 24.417], [0.625, 0.858, 22.457], [4.974, 7.849, 18.906], [4.625, -0.86, 20.794], [8.93, 6.204, 18.934], [3.616, 2.501, 18.98], [3.348, 7.853, 22.653], [4.135, 5.256, 14.556], [3.457, -0.953, 19.086], [8.271, -0.898, 24.463], [10.051, 0.636, 18.809], [6.768, 4.248, 17.163], [2.053, 2.641, 20.511], [3.021, 6.101, 24.465], [3.348, 0.856, 22.652], [7.523, 7.757, 18.76], [8.598, 7.854, 22.653], [9.086, 2.499, 18.879], [3.022, 2.603, 24.466], [2.858, 4.405, 18.846], [9.712, -0.895, 22.94], [5.393, 5.782, 17.104], [5.966, 0.694, 20.482], [2.341, 7.853, 18.9], [4.461, -0.896, 22.94], [5.829, -0.892, 24.413], [0.627, 4.358, 22.458], [8.598, 0.855, 22.651], [5.829, 6.107, 24.416], [1.348, 4.486, 17.116], [0.626, 7.857, 22.457], [10.001, 8.056, 18.812], [2.51, 0.84, 18.823], [7.126, 4.353, 24.042], [5.876, 7.857, 22.458], [2.055, 6.09, 20.671], [7.257, 6.279, 20.599], [8.272, 2.603, 24.465], [8.696, -0.936, 19.188], [9.218, 5.034, 15.607], [1.775, 8.831, 14.85], [6.235, 7.639, 20.315], [3.248, 3.012, 10.953], [3.678, 2.37, 14.53], [6.488, 1.053, 17.312], [8.656, 4.577, 14.43], [4.196, 6.356, 15.808], [2.7, 6.137, 16.809], [2.712, 2.994, 16.631], [4.731, 2.303, 20.627], [7.432, 3.955, 14.24], [8.47, 5.513, 16.677], [4.393, 7.967, 15.053], [7.86, 2.355, 17.095], [7.152, 3.356, 13.043], [3.534, -1.125, 17.028], [0.408, 3.168, 18.351], [3.151, -0.836, 15.305], [0.397, 5.584, 18.561], [4.219, 1.443, 13.666], [5.736, 0.863, 15.824], [10.572, 4.886, 15.725], [7.576, -0.34, 17.43], [6.549, 3.913, 15.263], [2.925, 2.084, 15.636]]}, "run_times": ["melt and quench of 2 cells with the learned potential PET-MAD, 64 runs (170 atoms): 2,168 to 5,358 s each on 4 vCPUs (AMD EPYC, Intel Xeon).", "r²SCAN relaxation, 128 runs (170 atoms): 112 to 1,341 s each on 16 vCPUs (AMD EPYC, Intel Xeon).", "HSE06 single point, 4 runs (170 atoms): 652 to 922 s each on 16 vCPUs (AMD EPYC, Intel Xeon)."]}